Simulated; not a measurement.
{"formula": "Au10ZnIn6", "space_group": "C2/m", "property": "Mössbauer parameters", "of": {"nucleus": "197Au"}, "method": {"name": "r²SCAN", "program": "dft", "known_error": "Those of linear gold(I) were 11 to 38% too small, and those of square-planar gold(III) up to 1.9 mm/s off, most of all where the measured one is near zero."}, "notes": ["Spin–orbit coupling is left out, which can move the gradients at and beside Au and In. In our tests it moved some heavy elements' by next to nothing, and Bi's in Bi₂Se₃ by over half.", "The line was fitted to shifts from −1.47 to +2.45 mm/s, so one outside that range may be further off."], "structure": {"cell": {"a": 7.57, "b": 13.472, "c": 6.933, "beta": 102.15}, "sites": [["Au", "4g", 0, 0.3206, 0], ["Au", "4h", 0, 0.3768, 0.5], ["Au", "4i", 0.2222, 0, 0.7667], ["Au", "8j", 0.1283, 0.1062, 0.3659], ["Zn", "2a", 0, 0, 0], ["In", "4i", 0.3813, 0, 0.1711], ["In", "8j", 0.1865, 0.2214, 0.7394]], "relaxed_in": "r²SCAN", "starting_structure": "a calculated one from the Alexandria database"}, "values": {"sites": {"Au1": {"isomer_shift_mm_per_s": null, "quadrupole_splitting_mm_per_s": -1.21, "Vzz_1e21_V_per_m2": -11.3, "asymmetry": 0.31, "Vzz_axis": "at 16° to its shortest bond (to In)"}, "Au2": {"isomer_shift_mm_per_s": null, "quadrupole_splitting_mm_per_s": -2.57, "Vzz_1e21_V_per_m2": -24.2, "asymmetry": 0.03, "Vzz_axis": "towards a neighbouring Au"}, "Au3": {"isomer_shift_mm_per_s": null, "quadrupole_splitting_mm_per_s": -0.66, "Vzz_1e21_V_per_m2": -6.21, "asymmetry": 0.19, "Vzz_axis": "at 86° to its shortest bond (to Zn)"}, "Au4": {"isomer_shift_mm_per_s": null, "quadrupole_splitting_mm_per_s": -1.44, "Vzz_1e21_V_per_m2": -13.3, "asymmetry": 0.33, "Vzz_axis": "towards a neighbouring Au"}}}, "ground_state": {"method": "r²SCAN", "program": "dft", "energy_above_hull_meV_per_atom": 71, "magnetic_order": "none"}, "notes_on_the_results": {"notes": ["The parameters are for atoms at rest. Velocities are for the γ ray of 77.3 keV. The splitting has the sign of eQVzz, for the ground level's tabulated quadrupole moment Q of +547 mb (Stone, IAEA, INDC(NDS)-0833, 2021). A site's number counts its element's sites in the structure's order.", "At Au1 the isomer shift comes out as +4.69 mm/s.", "At Au2 the isomer shift comes out as +2.56 mm/s.", "At Au3 the isomer shift comes out as +1.29 mm/s.", "At Au4 the isomer shift comes out as +1.93 mm/s.", "By Löwdin's projections in the DFT code, Au1's d orbitals hold 9.67 electrons, and dxy + dx²−y² − (dxz + dyz)/2 − dz² is +0.03, with z along the axis of Vzz; Au2's d orbitals hold 9.69 electrons, and dxy + dx²−y² − (dxz + dyz)/2 − dz² is +0.03, with z along the axis of Vzz; Au4's d orbitals hold 9.71 electrons, and dxy + dx²−y² − (dxz + dyz)/2 − dz² is +0.02, with z along the axis of Vzz. These counts move charge from anions to cations, so they compare only between sites with like neighbours, and to about 0.03 electron. A positive imbalance makes Vzz more positive, but uneven p orbitals, which aren't counted, often outweigh it.", "The isomer shift is against a source in Pt, from the density at the nucleus by a straight line that is fitted to the measured shifts of 12 sites. It misses those by nearly a fifth of their range, so the shift isn't given as a value."]}, "run_times": {"this_property": ["r²SCAN single point with electric field gradients (17 atoms, 600 k-points): 50 s on 16 vCPUs (Intel Xeon).", "r²SCAN single point with electric field gradients on a coarser k-mesh as a check (17 atoms, 288 k-points): 76 s on 4 vCPUs (Intel Xeon).", "r²SCAN single point (17 atoms, 288 k-points): 22 s on 16 vCPUs (AMD EPYC).", "Together these used 24 vCPU-minutes."]}}